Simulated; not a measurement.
{"series": "A film of a polar (Pca2₁) fluorite-type crystal (111), 6 cation planes thick, at the polar bulk's lattice, between Ni(111) electrodes", "what_changes": "the film", "about": "These values are gathered from the members' own records, and the series may have further members that aren't given here. A pair of members is compared in the methods that have both. The methods disagree on it if two put it in opposite orders, each by more than any stated margin, and it's otherwise too close to tell if one is within that margin. Signs are counted likewise. A percentage is null where the mean size is within the margin. Agreement between methods doesn't show that they're right.", "quantities": [{"quantity": "the electron barrier at the top electrode, with the polarisation pointing towards it, with HSE06's band edges, in eV", "methods_and_checks": ["Each is a shorted, periodic stack at 0 K, relaxed in r²SCAN+rVV10 in VASP from one domain, with interfaces that the learned potential PET-MAD proposed. The other methods are single points on that structure. The electrodes are strained onto the film, by amounts and in cells that can differ between members. An alloy is one ordered arrangement. A stack with an electrode of pure Fe, Co or Ni has collinear spin, and any other has no spin, even if it's magnetic. A barrier is the distance from the Fermi level to the film's band edge, extrapolated to its outermost cations along the straight line of the electrostatic potential at its middle's atoms, whose slope is the field. In a polar (001) fluorite that line is fitted with a tail from each face, which falls to 31% a plane, so its field is the one that the middle would have without the faces' distortions. The values with HSE06's edges are r²SCAN+rVV10's, moved by HSE06's shift of the edge in the film's bulk, so for one bulk their changes are r²SCAN+rVV10's own. These ideal interfaces miss our marks against measured ones, which are rough, oxidised and full of defects. Our 52 barriers with HSE06's edges are a mean of 0.6 eV (28%) off, counting three that we couldn't calculate as wholly wrong, and their changes between electrodes 0.47 eV (94%), with 71% of signs right. In GaN the Fermi level always came out too near the valence band, by up to 1.2 eV. In our own tests, HSE06 in the whole stack differed from its edges alone by a mean of 0.15 eV, and by up to 0.7 (25%). An electrode twice as thick moved two stacks' barriers by up to 0.07 eV (3%), and Quantum ESPRESSO matched VASP's PBEsol barriers to a mean of 0.01 eV (under 1%). Faces of nearly the same energy can have very different barriers, and the search can miss a lower one. Between HfO₂, Hf₀.₅Zr₀.₅O₂ and ZrO₂ on one electrode, beyond the usual shift between those films, 30% of the barriers differed by over 0.25 eV (14% of their mean), and the worst by 2.5 eV, which can reverse the change on switching. So such a difference may come from the face that was found, and not from the film or electrode."], "members": [{"member": "HfO₂", "note": "Its cell has 45 Å², with an electrode strained by up to 3%.", "HSE06's edges on r²SCAN+rVV10's line-up": 2.39}, {"member": "Hf₀.₅Zr₀.₅O₂", "note": "Its cell has 45 Å², with an electrode strained by up to 3%.", "HSE06's edges on r²SCAN+rVV10's line-up": 2.08}, {"member": "ZrO₂", "note": "Its cell has 46 Å², with an electrode strained by up to 3%.", "HSE06's edges on r²SCAN+rVV10's line-up": 1.9}]}, {"quantity": "the electron barrier at the top electrode, with the polarisation pointing towards it, in eV", "methods_and_checks": ["Each is a shorted, periodic stack at 0 K, relaxed in r²SCAN+rVV10 in VASP from one domain, with interfaces that the learned potential PET-MAD proposed. The other methods are single points on that structure. The electrodes are strained onto the film, by amounts and in cells that can differ between members. An alloy is one ordered arrangement. A stack with an electrode of pure Fe, Co or Ni has collinear spin, and any other has no spin, even if it's magnetic. A barrier is the distance from the Fermi level to the film's band edge, extrapolated to its outermost cations along the straight line of the electrostatic potential at its middle's atoms, whose slope is the field. In a polar (001) fluorite that line is fitted with a tail from each face, which falls to 31% a plane, so its field is the one that the middle would have without the faces' distortions. These ideal interfaces miss our marks against measured ones, which are rough, oxidised and full of defects. Our 52 barriers with HSE06's edges are a mean of 0.6 eV (28%) off, counting three that we couldn't calculate as wholly wrong, and their changes between electrodes 0.47 eV (94%), with 71% of signs right. In GaN the Fermi level always came out too near the valence band, by up to 1.2 eV. In our own tests, HSE06 in the whole stack differed from its edges alone by a mean of 0.15 eV, and by up to 0.7 (25%). An electrode twice as thick moved two stacks' barriers by up to 0.07 eV (3%), and Quantum ESPRESSO matched VASP's PBEsol barriers to a mean of 0.01 eV (under 1%). Faces of nearly the same energy can have very different barriers, and the search can miss a lower one. Between HfO₂, Hf₀.₅Zr₀.₅O₂ and ZrO₂ on one electrode, beyond the usual shift between those films, 30% of the barriers differed by over 0.25 eV (14% of their mean), and the worst by 2.5 eV, which can reverse the change on switching. So such a difference may come from the face that was found, and not from the film or electrode."], "members": [{"member": "HfO₂", "note": "Its cell has 45 Å², with an electrode strained by up to 3%.", "r²SCAN+rVV10": 1.97, "PBEsol": 1.8, "LDA": 1.74, "RPBE": 1.9}, {"member": "Hf₀.₅Zr₀.₅O₂", "note": "Its cell has 45 Å², with an electrode strained by up to 3%.", "r²SCAN+rVV10": 1.66, "PBEsol": 1.5, "LDA": 1.47, "RPBE": 1.54}, {"member": "ZrO₂", "note": "Its cell has 46 Å², with an electrode strained by up to 3%.", "r²SCAN+rVV10": 1.49, "PBEsol": 1.34, "LDA": 1.32, "RPBE": 1.38}], "agreement": {"margin": 0.05, "all methods": {"on_each_member's_sign": {"agree": 3, "disagree": 0}, "on_each_pair's_order": {"agree": 3, "disagree": 0}}, "PBEsol against r²SCAN+rVV10": {"on_each_member's_sign": {"agree": 3, "disagree": 0}, "on_each_pair's_order": {"agree": 3, "disagree": 0}, "mean_difference": -0.16, "mean_absolute_difference_as_percent_of_the_mean_size": 9.4, "mean_absolute_difference_in_changes_between_members_as_percent_of_their_mean_size": 4.2}, "LDA against r²SCAN+rVV10": {"on_each_member's_sign": {"agree": 3, "disagree": 0}, "on_each_pair's_order": {"agree": 3, "disagree": 0}, "mean_difference": -0.197, "mean_absolute_difference_as_percent_of_the_mean_size": 11.5, "mean_absolute_difference_in_changes_between_members_as_percent_of_their_mean_size": 12.5}, "RPBE against r²SCAN+rVV10": {"on_each_member's_sign": {"agree": 3, "disagree": 0}, "on_each_pair's_order": {"agree": 3, "disagree": 0}, "mean_difference": -0.1, "mean_absolute_difference_as_percent_of_the_mean_size": 5.9, "mean_absolute_difference_in_changes_between_members_as_percent_of_their_mean_size": 10.4}}}, {"quantity": "the electron barrier at the top electrode, with the polarisation pointing away from it, with HSE06's band edges, in eV", "methods_and_checks": ["Each is a shorted, periodic stack at 0 K, relaxed in r²SCAN+rVV10 in VASP from one domain, with interfaces that the learned potential PET-MAD proposed. The other methods are single points on that structure. The electrodes are strained onto the film, by amounts and in cells that can differ between members. An alloy is one ordered arrangement. A stack with an electrode of pure Fe, Co or Ni has collinear spin, and any other has no spin, even if it's magnetic. A barrier is the distance from the Fermi level to the film's band edge, extrapolated to its outermost cations along the straight line of the electrostatic potential at its middle's atoms, whose slope is the field. In a polar (001) fluorite that line is fitted with a tail from each face, which falls to 31% a plane, so its field is the one that the middle would have without the faces' distortions. The values with HSE06's edges are r²SCAN+rVV10's, moved by HSE06's shift of the edge in the film's bulk, so for one bulk their changes are r²SCAN+rVV10's own. These ideal interfaces miss our marks against measured ones, which are rough, oxidised and full of defects. Our 52 barriers with HSE06's edges are a mean of 0.6 eV (28%) off, counting three that we couldn't calculate as wholly wrong, and their changes between electrodes 0.47 eV (94%), with 71% of signs right. In GaN the Fermi level always came out too near the valence band, by up to 1.2 eV. In our own tests, HSE06 in the whole stack differed from its edges alone by a mean of 0.15 eV, and by up to 0.7 (25%). An electrode twice as thick moved two stacks' barriers by up to 0.07 eV (3%), and Quantum ESPRESSO matched VASP's PBEsol barriers to a mean of 0.01 eV (under 1%). Faces of nearly the same energy can have very different barriers, and the search can miss a lower one. Between HfO₂, Hf₀.₅Zr₀.₅O₂ and ZrO₂ on one electrode, beyond the usual shift between those films, 30% of the barriers differed by over 0.25 eV (14% of their mean), and the worst by 2.5 eV, which can reverse the change on switching. So such a difference may come from the face that was found, and not from the film or electrode."], "members": [{"member": "HfO₂", "note": "Its cell has 45 Å², with an electrode strained by up to 3%.", "HSE06's edges on r²SCAN+rVV10's line-up": 2.31}, {"member": "Hf₀.₅Zr₀.₅O₂", "note": "Its cell has 45 Å², with an electrode strained by up to 3%.", "HSE06's edges on r²SCAN+rVV10's line-up": 1.98}, {"member": "ZrO₂", "note": "Its cell has 46 Å², with an electrode strained by up to 3%.", "HSE06's edges on r²SCAN+rVV10's line-up": 1.79}]}, {"quantity": "the electron barrier at the top electrode, with the polarisation pointing away from it, in eV", "methods_and_checks": ["Each is a shorted, periodic stack at 0 K, relaxed in r²SCAN+rVV10 in VASP from one domain, with interfaces that the learned potential PET-MAD proposed. The other methods are single points on that structure. The electrodes are strained onto the film, by amounts and in cells that can differ between members. An alloy is one ordered arrangement. A stack with an electrode of pure Fe, Co or Ni has collinear spin, and any other has no spin, even if it's magnetic. A barrier is the distance from the Fermi level to the film's band edge, extrapolated to its outermost cations along the straight line of the electrostatic potential at its middle's atoms, whose slope is the field. In a polar (001) fluorite that line is fitted with a tail from each face, which falls to 31% a plane, so its field is the one that the middle would have without the faces' distortions. These ideal interfaces miss our marks against measured ones, which are rough, oxidised and full of defects. Our 52 barriers with HSE06's edges are a mean of 0.6 eV (28%) off, counting three that we couldn't calculate as wholly wrong, and their changes between electrodes 0.47 eV (94%), with 71% of signs right. In GaN the Fermi level always came out too near the valence band, by up to 1.2 eV. In our own tests, HSE06 in the whole stack differed from its edges alone by a mean of 0.15 eV, and by up to 0.7 (25%). An electrode twice as thick moved two stacks' barriers by up to 0.07 eV (3%), and Quantum ESPRESSO matched VASP's PBEsol barriers to a mean of 0.01 eV (under 1%). Faces of nearly the same energy can have very different barriers, and the search can miss a lower one. Between HfO₂, Hf₀.₅Zr₀.₅O₂ and ZrO₂ on one electrode, beyond the usual shift between those films, 30% of the barriers differed by over 0.25 eV (14% of their mean), and the worst by 2.5 eV, which can reverse the change on switching. So such a difference may come from the face that was found, and not from the film or electrode."], "members": [{"member": "HfO₂", "note": "Its cell has 45 Å², with an electrode strained by up to 3%.", "r²SCAN+rVV10": 1.89, "PBEsol": 1.77, "LDA": 1.73, "RPBE": 1.86}, {"member": "Hf₀.₅Zr₀.₅O₂", "note": "Its cell has 45 Å², with an electrode strained by up to 3%.", "r²SCAN+rVV10": 1.56, "PBEsol": 1.46, "LDA": 1.44, "RPBE": 1.48}, {"member": "ZrO₂", "note": "Its cell has 46 Å², with an electrode strained by up to 3%.", "r²SCAN+rVV10": 1.38, "PBEsol": 1.3, "LDA": 1.29, "RPBE": 1.31}], "agreement": {"margin": 0.05, "all methods": {"on_each_member's_sign": {"agree": 3, "disagree": 0}, "on_each_pair's_order": {"agree": 3, "disagree": 0}}, "PBEsol against r²SCAN+rVV10": {"on_each_member's_sign": {"agree": 3, "disagree": 0}, "on_each_pair's_order": {"agree": 3, "disagree": 0}, "mean_difference": -0.1, "mean_absolute_difference_as_percent_of_the_mean_size": 6.2, "mean_absolute_difference_in_changes_between_members_as_percent_of_their_mean_size": 7.8}, "LDA against r²SCAN+rVV10": {"on_each_member's_sign": {"agree": 3, "disagree": 0}, "on_each_pair's_order": {"agree": 3, "disagree": 0}, "mean_difference": -0.123, "mean_absolute_difference_as_percent_of_the_mean_size": 7.7, "mean_absolute_difference_in_changes_between_members_as_percent_of_their_mean_size": 13.7}, "RPBE against r²SCAN+rVV10": {"on_each_member's_sign": {"agree": 3, "disagree": 0}, "on_each_pair's_order": {"agree": 3, "disagree": 0}, "mean_difference": -0.06, "mean_absolute_difference_as_percent_of_the_mean_size": 3.7, "mean_absolute_difference_in_changes_between_members_as_percent_of_their_mean_size": 9.8}}}, {"quantity": "the upward polarisation in the film's middle, as a share of the bulk's at the same strain, after relaxing from the upward state", "methods_and_checks": ["Each is a shorted, periodic stack at 0 K, relaxed in r²SCAN+rVV10 in VASP from one domain, with interfaces that the learned potential PET-MAD proposed. The other methods are single points on that structure. The electrodes are strained onto the film, by amounts and in cells that can differ between members. An alloy is one ordered arrangement. A stack with an electrode of pure Fe, Co or Ni has collinear spin, and any other has no spin, even if it's magnetic. The barriers' changes on switching also miss our mark. Eight are a mean of 0.7 eV (130%) from measured ones, which is worse than guessing no change. SrRuO₃'s screening length on BaTiO₃ is 2.1 and 3.4 times two measured ones. An electrode twice as thick moved two stacks' changes by 0.05 eV (14 and 10%). Faces of nearly the same energy can have very different barriers, and the search can miss a lower one. Between HfO₂, Hf₀.₅Zr₀.₅O₂ and ZrO₂ on one electrode, beyond the usual shift between those films, 30% of the barriers differed by over 0.25 eV (14% of their mean), and the worst by 2.5 eV, which can reverse the change on switching. So such a difference may come from the face that was found, and not from the film or electrode."], "members": [{"member": "HfO₂", "note": "Its cell has 45 Å², with an electrode strained by up to 3%.", "r²SCAN+rVV10": 1.0}, {"member": "Hf₀.₅Zr₀.₅O₂", "note": "Its cell has 45 Å², with an electrode strained by up to 3%.", "r²SCAN+rVV10": 1.03}, {"member": "ZrO₂", "note": "Its cell has 46 Å², with an electrode strained by up to 3%.", "r²SCAN+rVV10": 1.05}]}, {"quantity": "the top electrode's electron barrier with the polarisation pointing away from it, less that with it pointing towards it, in eV", "methods_and_checks": ["Each is a shorted, periodic stack at 0 K, relaxed in r²SCAN+rVV10 in VASP from one domain, with interfaces that the learned potential PET-MAD proposed. The other methods are single points on that structure. The electrodes are strained onto the film, by amounts and in cells that can differ between members. An alloy is one ordered arrangement. A stack with an electrode of pure Fe, Co or Ni has collinear spin, and any other has no spin, even if it's magnetic. A barrier is the distance from the Fermi level to the film's band edge, extrapolated to its outermost cations along the straight line of the electrostatic potential at its middle's atoms, whose slope is the field. In a polar (001) fluorite that line is fitted with a tail from each face, which falls to 31% a plane, so its field is the one that the middle would have without the faces' distortions. A cubic electrode on a perovskite starts from one registry in both polarities, and otherwise each polarity has its own lowest interfaces. A change in their bonding can outweigh the imperfect screening, and reverse the sign. The barriers' changes on switching also miss our mark. Eight are a mean of 0.7 eV (130%) from measured ones, which is worse than guessing no change. SrRuO₃'s screening length on BaTiO₃ is 2.1 and 3.4 times two measured ones. An electrode twice as thick moved two stacks' changes by 0.05 eV (14 and 10%). Faces of nearly the same energy can have very different barriers, and the search can miss a lower one. Between HfO₂, Hf₀.₅Zr₀.₅O₂ and ZrO₂ on one electrode, beyond the usual shift between those films, 30% of the barriers differed by over 0.25 eV (14% of their mean), and the worst by 2.5 eV, which can reverse the change on switching. So such a difference may come from the face that was found, and not from the film or electrode."], "members": [{"member": "HfO₂", "note": "Its cell has 45 Å², with an electrode strained by up to 3%.", "r²SCAN+rVV10": -0.08, "PBEsol": -0.03, "LDA": -0.01, "RPBE": -0.04}, {"member": "Hf₀.₅Zr₀.₅O₂", "note": "Its cell has 45 Å², with an electrode strained by up to 3%.", "r²SCAN+rVV10": -0.1, "PBEsol": -0.05, "LDA": -0.03, "RPBE": -0.07}, {"member": "ZrO₂", "note": "Its cell has 46 Å², with an electrode strained by up to 3%.", "r²SCAN+rVV10": -0.11, "PBEsol": -0.05, "LDA": -0.03, "RPBE": -0.07}], "agreement": {"margin": 0.05, "all methods": {"on_each_member's_sign": {"agree": 0, "disagree": 0, "too_close_to_tell": 3}, "on_each_pair's_order": {"agree": 0, "disagree": 0, "too_close_to_tell": 3}}, "PBEsol against r²SCAN+rVV10": {"on_each_member's_sign": {"agree": 0, "disagree": 0, "too_close_to_tell": 3}, "on_each_pair's_order": {"agree": 0, "disagree": 0, "too_close_to_tell": 3}, "mean_difference": 0.0533, "mean_absolute_difference_as_percent_of_the_mean_size": 55.2, "mean_absolute_difference_in_changes_between_members_as_percent_of_their_mean_size": null}, "LDA against r²SCAN+rVV10": {"on_each_member's_sign": {"agree": 0, "disagree": 0, "too_close_to_tell": 3}, "on_each_pair's_order": {"agree": 0, "disagree": 0, "too_close_to_tell": 3}, "mean_difference": 0.0733, "mean_absolute_difference_as_percent_of_the_mean_size": 75.9, "mean_absolute_difference_in_changes_between_members_as_percent_of_their_mean_size": null}, "RPBE against r²SCAN+rVV10": {"on_each_member's_sign": {"agree": 2, "disagree": 0, "too_close_to_tell": 1}, "on_each_pair's_order": {"agree": 0, "disagree": 0, "too_close_to_tell": 3}, "mean_difference": 0.0367, "mean_absolute_difference_as_percent_of_the_mean_size": 37.9, "mean_absolute_difference_in_changes_between_members_as_percent_of_their_mean_size": null}}}, {"quantity": "the top electrode's effective screening length, in Å", "methods_and_checks": ["Each is a shorted, periodic stack at 0 K, relaxed in r²SCAN+rVV10 in VASP from one domain, with interfaces that the learned potential PET-MAD proposed. The other methods are single points on that structure. The electrodes are strained onto the film, by amounts and in cells that can differ between members. An alloy is one ordered arrangement. A stack with an electrode of pure Fe, Co or Ni has collinear spin, and any other has no spin, even if it's magnetic. A barrier is the distance from the Fermi level to the film's band edge, extrapolated to its outermost cations along the straight line of the electrostatic potential at its middle's atoms, whose slope is the field. In a polar (001) fluorite that line is fitted with a tail from each face, which falls to 31% a plane, so its field is the one that the middle would have without the faces' distortions. The effective screening length is ε₀ times the barrier's change on switching, over the displacement field's. A cubic electrode on a perovskite starts from one registry in both polarities, and otherwise each polarity has its own lowest interfaces. A change in their bonding can outweigh the imperfect screening, and reverse the sign. The barriers' changes on switching also miss our mark. Eight are a mean of 0.7 eV (130%) from measured ones, which is worse than guessing no change. SrRuO₃'s screening length on BaTiO₃ is 2.1 and 3.4 times two measured ones. An electrode twice as thick moved two stacks' changes by 0.05 eV (14 and 10%). Faces of nearly the same energy can have very different barriers, and the search can miss a lower one. Between HfO₂, Hf₀.₅Zr₀.₅O₂ and ZrO₂ on one electrode, beyond the usual shift between those films, 30% of the barriers differed by over 0.25 eV (14% of their mean), and the worst by 2.5 eV, which can reverse the change on switching. So such a difference may come from the face that was found, and not from the film or electrode."], "members": [{"member": "HfO₂", "note": "Its cell has 45 Å², with an electrode strained by up to 3%.", "r²SCAN+rVV10": -0.011}, {"member": "Hf₀.₅Zr₀.₅O₂", "note": "Its cell has 45 Å², with an electrode strained by up to 3%.", "r²SCAN+rVV10": -0.014}, {"member": "ZrO₂", "note": "Its cell has 46 Å², with an electrode strained by up to 3%.", "r²SCAN+rVV10": -0.015}]}, {"quantity": "the field along the polarisation, in MV/cm", "methods_and_checks": ["Each is a shorted, periodic stack at 0 K, relaxed in r²SCAN+rVV10 in VASP from one domain, with interfaces that the learned potential PET-MAD proposed. The other methods are single points on that structure. The electrodes are strained onto the film, by amounts and in cells that can differ between members. An alloy is one ordered arrangement. A stack with an electrode of pure Fe, Co or Ni has collinear spin, and any other has no spin, even if it's magnetic. A barrier is the distance from the Fermi level to the film's band edge, extrapolated to its outermost cations along the straight line of the electrostatic potential at its middle's atoms, whose slope is the field. In a polar (001) fluorite that line is fitted with a tail from each face, which falls to 31% a plane, so its field is the one that the middle would have without the faces' distortions. A cubic electrode on a perovskite starts from one registry in both polarities, and otherwise each polarity has its own lowest interfaces. A change in their bonding can outweigh the imperfect screening, and reverse the sign. The barriers' changes on switching also miss our mark. Eight are a mean of 0.7 eV (130%) from measured ones, which is worse than guessing no change. SrRuO₃'s screening length on BaTiO₃ is 2.1 and 3.4 times two measured ones. An electrode twice as thick moved two stacks' changes by 0.05 eV (14 and 10%). Faces of nearly the same energy can have very different barriers, and the search can miss a lower one. Between HfO₂, Hf₀.₅Zr₀.₅O₂ and ZrO₂ on one electrode, beyond the usual shift between those films, 30% of the barriers differed by over 0.25 eV (14% of their mean), and the worst by 2.5 eV, which can reverse the change on switching. So such a difference may come from the face that was found, and not from the film or electrode."], "members": [{"member": "HfO₂", "note": "Its cell has 45 Å², with an electrode strained by up to 3%.", "r²SCAN+rVV10": 0.53, "PBEsol": 0.18, "LDA": 0.1, "RPBE": 0.3}, {"member": "Hf₀.₅Zr₀.₅O₂", "note": "Its cell has 45 Å², with an electrode strained by up to 3%.", "r²SCAN+rVV10": 0.71, "PBEsol": 0.31, "LDA": 0.18, "RPBE": 0.45}, {"member": "ZrO₂", "note": "Its cell has 46 Å², with an electrode strained by up to 3%.", "r²SCAN+rVV10": 0.75, "PBEsol": 0.32, "LDA": 0.19, "RPBE": 0.46}], "agreement": {"margin": 0.3, "all methods": {"on_each_member's_sign": {"agree": 0, "disagree": 0, "too_close_to_tell": 3}, "on_each_pair's_order": {"agree": 0, "disagree": 0, "too_close_to_tell": 3}}, "PBEsol against r²SCAN+rVV10": {"on_each_member's_sign": {"agree": 2, "disagree": 0, "too_close_to_tell": 1}, "on_each_pair's_order": {"agree": 0, "disagree": 0, "too_close_to_tell": 3}, "mean_difference": -0.393, "mean_absolute_difference_as_percent_of_the_mean_size": 59.3, "mean_absolute_difference_in_changes_between_members_as_percent_of_their_mean_size": null}, "LDA against r²SCAN+rVV10": {"on_each_member's_sign": {"agree": 0, "disagree": 0, "too_close_to_tell": 3}, "on_each_pair's_order": {"agree": 0, "disagree": 0, "too_close_to_tell": 3}, "mean_difference": -0.507, "mean_absolute_difference_as_percent_of_the_mean_size": 76.4, "mean_absolute_difference_in_changes_between_members_as_percent_of_their_mean_size": null}, "RPBE against r²SCAN+rVV10": {"on_each_member's_sign": {"agree": 2, "disagree": 0, "too_close_to_tell": 1}, "on_each_pair's_order": {"agree": 0, "disagree": 0, "too_close_to_tell": 3}, "mean_difference": -0.26, "mean_absolute_difference_as_percent_of_the_mean_size": 39.2, "mean_absolute_difference_in_changes_between_members_as_percent_of_their_mean_size": null}}}]}